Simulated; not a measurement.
{"series": "Selective deposition: a molecule's loss from a layer of MeSH [methanethiol] on each surface, by H₂ [hydrogen]", "what_changes": "the surface", "about": "These values are gathered from the members' own records, and the series may have further members that aren't given here. A pair of members is compared in the methods that have both. The methods disagree on it if two put it in opposite orders, each by more than any stated margin, and it's otherwise too close to tell if one is within that margin. Signs are counted likewise. A percentage is null where the mean size is within the margin. Agreement between methods doesn't show that they're right.", "quantities": [{"quantity": "the energy of the fastest reaction's top, from the reactants, in eV", "methods_and_checks": ["Each member is the first loss from one small, full layer, of a molecule from its better-held half (or of the nearest pairs, for a disulfide). A molecule's going back as it came is left out of the losses by heat. Which sorts were searched depends on what lies near those molecules, such as a proton of the face's, so a difference between members may be their packings' doing. A lower path, or another reaction altogether, may exist. Plane-wave PAW DFT on slabs in the DFT code. Learned potentials proposed the structures, r²SCAN+rVV10 converged them, and any other method is a single point on those. Energies have no zero-point terms. The fastest of the searched reactions is taken for each member, by transition-state theory at 250 °C and 10 Pa, so its sort can change along the series. No rate can exceed the gas's collisions with a site. A star marks what is bound to the surface, and an amorphous face is one small patch, whose sites may not be typical. A product can fall back until its by-product leaves, or until a further step uses it up, which is assumed to take a second. An H atom that splits off an arriving molecule on a metal is assumed not to return. This method's transition states missed our check against measurements: r²SCAN+rVV10 put 18 of 19, mostly of small molecules on silicon and metals, lower against the gas than experiments do, and was off by 0.38 eV on average (76% of their mean size, or 3.7 decades in a rate at 250 °C), and rev-vdW-DF2 by 0.30 eV (59%). A second check judged r²SCAN+rVV10's mean errors by pass marks that we fixed beforehand. Its measurements are mostly of small molecules, and its desorptions mostly of weakly bound ones, near 200 K. The 55 free-energy barriers to desorption from metals were 22% off, mostly too high, which passes, but is no better than guessing one value for all (rev-vdW-DF2 was 30% off, mostly too low, and misses). Without Au and Ag r²SCAN+rVV10's error is 32%, which would miss. The 31 on bare oxides and graphite were 18% off, which passes (rev-vdW-DF2 was 29% off, and misses). The 20 prefactors of desorption were 1.5 decades off, mostly too high, which only just passes, but is no better than guessing one value for all. The 16 free-energy barriers to a first reaction on metals were 26% off, mostly too low, which misses (rev-vdW-DF2 was 26% off, mostly too low, and misses). The 14 free-energy barriers to a layer's decomposition on metals were 51% off, mostly too high, which misses, and is no better than guessing one value for all (rev-vdW-DF2 was 50% off, and misses). The worst was four times too high, in a perfect layer that left its fragments no free site, and 3 more layers gave no value. The 10 chances that a precursor reacts at a collision were 4.2 decades off, too high in 8, which misses, and is no better than guessing one value for all (rev-vdW-DF2 was 4.0 decades off, too high in 8, and misses). About half of those references are our estimates from the dose that saturates a face, whereas the calculation is for its best site. The 12 chances that H₂ or CH₄ reacts at a collision with a metal were 1.6 decades off, too high in 12, which passes (rev-vdW-DF2 was 1.0 decades off, too high in 10, and passes). The 43 full layers' densities were 27% off, which misses. On metals the outcome was right for 42 of 43 molecules that react on heating, and 18 of 27 that leave whole, which misses. Another 5 of its slowest cases hadn't ended. No rate was checked for a precursor of Mo, Ru or Hf, on a native oxide, or for any precursor on a layer. These are calculated steps on ideal slabs, and no forecast of whether or where a film grows, even where the methods agree. A rule that we built on such steps called 22 of 50 published cases of selective deposition rightly (44%), where always saying “no selectivity” gets 25."], "members": [{"member": "amorphous Al₂O₃ with 7.2 OH per nm²", "note": "CH₃S* + H₂ → MeSH + H*.", "r²SCAN+rVV10": 1.47, "rev-vdW-DF2": 1.45, "optB88-vdW": 1.5, "HSE06-D3(BJ)": 1.48, "ωB97M-V": 1.7}, {"member": "bare Cu(111)", "note": "CH₃S* + H₂ → MeSH + H*. A stretch of its way has no located saddle, and a higher one may lie there. In r²SCAN+rVV10 its products lie 0.21 eV above that top, which can matter more to its rate. Its cell is the wider one. ", "r²SCAN+rVV10": 0.95, "rev-vdW-DF2": 0.97, "optB88-vdW": 1.01}, {"member": "bare Mo(110)", "note": "CH₃S* + H₂ → MeSH + H*. In r²SCAN+rVV10 its products lie 0.43 eV above that top, which can matter more to its rate. Its cell is the wider one. The layer is crowded, in that its weakest molecule gains 1.2 eV less than a lone one in r²SCAN+rVV10. Any one molecule's loss can relieve that, so a fast loss may only thin the layer.", "r²SCAN+rVV10": 0.95, "rev-vdW-DF2": 0.98, "optB88-vdW": 1.04}, {"member": "bare Ru(0001)", "note": "CH₃S* + H₂ → MeSH + H*. In r²SCAN+rVV10 its products lie 0.79 eV above that top, which can matter more to its rate. Its cell is the wider one. The layer is crowded, in that its weakest molecule gains 1.0 eV less than a lone one in r²SCAN+rVV10. Any one molecule's loss can relieve that, so a fast loss may only thin the layer.", "r²SCAN+rVV10": 0.59, "rev-vdW-DF2": 0.7, "optB88-vdW": 0.87}, {"member": "bare TiN(100)", "note": "CH₃S* + H₂ → MeSH + H*. In r²SCAN+rVV10 its products lie 0.67 eV above that top, which can matter more to its rate. Its cell is the wider one. The layer is crowded, in that its weakest molecule gains 0.7 eV less than a lone one in r²SCAN+rVV10. Any one molecule's loss can relieve that, so a fast loss may only thin the layer.", "r²SCAN+rVV10": 0.83, "rev-vdW-DF2": 0.9, "optB88-vdW": 0.9}, {"member": "bare W(110)", "note": "CH₃S* + H₂ → MeSH + H*. A stretch of its way has no located saddle, and a higher one may lie there. Its cell is the wider one. The layer is crowded, in that its weakest molecule gains 1.6 eV less than a lone one in r²SCAN+rVV10. Any one molecule's loss can relieve that, so a fast loss may only thin the layer.", "r²SCAN+rVV10": 1.26, "rev-vdW-DF2": 1.27, "optB88-vdW": 1.35}], "agreement": {"margin": 0.03, "all methods": {"on_each_member's_sign": {"agree": 6, "disagree": 0}, "on_each_pair's_order": {"agree": 13, "disagree": 0, "too_close_to_tell": 2}}, "rev-vdW-DF2 against r²SCAN+rVV10": {"on_each_member's_sign": {"agree": 6, "disagree": 0}, "on_each_pair's_order": {"agree": 14, "disagree": 0, "too_close_to_tell": 1}, "mean_difference": 0.0367, "mean_absolute_difference_as_percent_of_the_mean_size": 4.3, "mean_absolute_difference_in_changes_between_members_as_percent_of_their_mean_size": 14.8}, "optB88-vdW against r²SCAN+rVV10": {"on_each_member's_sign": {"agree": 6, "disagree": 0}, "on_each_pair's_order": {"agree": 13, "disagree": 0, "too_close_to_tell": 2}, "mean_difference": 0.103, "mean_absolute_difference_as_percent_of_the_mean_size": 10.2, "mean_absolute_difference_in_changes_between_members_as_percent_of_their_mean_size": 23.9}}}, {"quantity": "the fastest reaction's barrier from the bound molecule, in eV", "methods_and_checks": ["Each member is the first loss from one small, full layer, of a molecule from its better-held half (or of the nearest pairs, for a disulfide). A molecule's going back as it came is left out of the losses by heat. Which sorts were searched depends on what lies near those molecules, such as a proton of the face's, so a difference between members may be their packings' doing. A lower path, or another reaction altogether, may exist. Plane-wave PAW DFT on slabs in the DFT code. Learned potentials proposed the structures, r²SCAN+rVV10 converged them, and any other method is a single point on those. Energies have no zero-point terms. The fastest of the searched reactions is taken for each member, by transition-state theory at 250 °C and 10 Pa, so its sort can change along the series. No rate can exceed the gas's collisions with a site. A star marks what is bound to the surface, and an amorphous face is one small patch, whose sites may not be typical. A product can fall back until its by-product leaves, or until a further step uses it up, which is assumed to take a second. An H atom that splits off an arriving molecule on a metal is assumed not to return. This method's transition states missed our check against measurements: r²SCAN+rVV10 put 18 of 19, mostly of small molecules on silicon and metals, lower against the gas than experiments do, and was off by 0.38 eV on average (76% of their mean size, or 3.7 decades in a rate at 250 °C), and rev-vdW-DF2 by 0.30 eV (59%). A second check judged r²SCAN+rVV10's mean errors by pass marks that we fixed beforehand. Its measurements are mostly of small molecules, and its desorptions mostly of weakly bound ones, near 200 K. The 55 free-energy barriers to desorption from metals were 22% off, mostly too high, which passes, but is no better than guessing one value for all (rev-vdW-DF2 was 30% off, mostly too low, and misses). Without Au and Ag r²SCAN+rVV10's error is 32%, which would miss. The 31 on bare oxides and graphite were 18% off, which passes (rev-vdW-DF2 was 29% off, and misses). The 20 prefactors of desorption were 1.5 decades off, mostly too high, which only just passes, but is no better than guessing one value for all. The 16 free-energy barriers to a first reaction on metals were 26% off, mostly too low, which misses (rev-vdW-DF2 was 26% off, mostly too low, and misses). The 14 free-energy barriers to a layer's decomposition on metals were 51% off, mostly too high, which misses, and is no better than guessing one value for all (rev-vdW-DF2 was 50% off, and misses). The worst was four times too high, in a perfect layer that left its fragments no free site, and 3 more layers gave no value. The 10 chances that a precursor reacts at a collision were 4.2 decades off, too high in 8, which misses, and is no better than guessing one value for all (rev-vdW-DF2 was 4.0 decades off, too high in 8, and misses). About half of those references are our estimates from the dose that saturates a face, whereas the calculation is for its best site. The 12 chances that H₂ or CH₄ reacts at a collision with a metal were 1.6 decades off, too high in 12, which passes (rev-vdW-DF2 was 1.0 decades off, too high in 10, and passes). The 43 full layers' densities were 27% off, which misses. On metals the outcome was right for 42 of 43 molecules that react on heating, and 18 of 27 that leave whole, which misses. Another 5 of its slowest cases hadn't ended. No rate was checked for a precursor of Mo, Ru or Hf, on a native oxide, or for any precursor on a layer. These are calculated steps on ideal slabs, and no forecast of whether or where a film grows, even where the methods agree. A rule that we built on such steps called 22 of 50 published cases of selective deposition rightly (44%), where always saying “no selectivity” gets 25."], "members": [{"member": "amorphous Al₂O₃ with 7.2 OH per nm²", "note": "CH₃S* + H₂ → MeSH + H*.", "r²SCAN+rVV10": 1.56, "rev-vdW-DF2": 1.55, "optB88-vdW": 1.63, "HSE06-D3(BJ)": 1.6, "ωB97M-V": 1.82}, {"member": "bare Cu(111)", "note": "CH₃S* + H₂ → MeSH + H*. A stretch of its way has no located saddle, and a higher one may lie there. In r²SCAN+rVV10 its products lie 0.21 eV above that top, which can matter more to its rate. Its cell is the wider one. ", "r²SCAN+rVV10": 1.0, "rev-vdW-DF2": 1.02, "optB88-vdW": 1.08}, {"member": "bare Mo(110)", "note": "CH₃S* + H₂ → MeSH + H*. In r²SCAN+rVV10 its products lie 0.43 eV above that top, which can matter more to its rate. Its cell is the wider one. The layer is crowded, in that its weakest molecule gains 1.2 eV less than a lone one in r²SCAN+rVV10. Any one molecule's loss can relieve that, so a fast loss may only thin the layer.", "r²SCAN+rVV10": 0.99, "rev-vdW-DF2": 1.03, "optB88-vdW": 1.1}, {"member": "bare Ru(0001)", "note": "CH₃S* + H₂ → MeSH + H*. In r²SCAN+rVV10 its products lie 0.79 eV above that top, which can matter more to its rate. Its cell is the wider one. The layer is crowded, in that its weakest molecule gains 1.0 eV less than a lone one in r²SCAN+rVV10. Any one molecule's loss can relieve that, so a fast loss may only thin the layer.", "r²SCAN+rVV10": 0.69, "rev-vdW-DF2": 0.72, "optB88-vdW": 0.87}, {"member": "bare TiN(100)", "note": "CH₃S* + H₂ → MeSH + H*. In r²SCAN+rVV10 its products lie 0.67 eV above that top, which can matter more to its rate. Its cell is the wider one. The layer is crowded, in that its weakest molecule gains 0.7 eV less than a lone one in r²SCAN+rVV10. Any one molecule's loss can relieve that, so a fast loss may only thin the layer.", "r²SCAN+rVV10": 0.97, "rev-vdW-DF2": 0.97, "optB88-vdW": 0.99}, {"member": "bare W(110)", "note": "CH₃S* + H₂ → MeSH + H*. A stretch of its way has no located saddle, and a higher one may lie there. Its cell is the wider one. The layer is crowded, in that its weakest molecule gains 1.6 eV less than a lone one in r²SCAN+rVV10. Any one molecule's loss can relieve that, so a fast loss may only thin the layer.", "r²SCAN+rVV10": 1.32, "rev-vdW-DF2": 1.33, "optB88-vdW": 1.43}], "agreement": {"margin": 0.03, "all methods": {"on_each_member's_sign": {"agree": 6, "disagree": 0}, "on_each_pair's_order": {"agree": 12, "disagree": 0, "too_close_to_tell": 3}}, "rev-vdW-DF2 against r²SCAN+rVV10": {"on_each_member's_sign": {"agree": 6, "disagree": 0}, "on_each_pair's_order": {"agree": 12, "disagree": 0, "too_close_to_tell": 3}, "mean_difference": 0.015, "mean_absolute_difference_as_percent_of_the_mean_size": 1.7, "mean_absolute_difference_in_changes_between_members_as_percent_of_their_mean_size": 6.5}, "optB88-vdW against r²SCAN+rVV10": {"on_each_member's_sign": {"agree": 6, "disagree": 0}, "on_each_pair's_order": {"agree": 12, "disagree": 0, "too_close_to_tell": 3}, "mean_difference": 0.095, "mean_absolute_difference_as_percent_of_the_mean_size": 8.7, "mean_absolute_difference_in_changes_between_members_as_percent_of_their_mean_size": 17.6}}}, {"quantity": "the fastest reaction's effective free-energy barrier G at 250 °C and 10 Pa, in eV, such that its rate for a site is (kT/h) exp(−G/kT)", "methods_and_checks": ["Each member is the first loss from one small, full layer, of a molecule from its better-held half (or of the nearest pairs, for a disulfide). A molecule's going back as it came is left out of the losses by heat. Which sorts were searched depends on what lies near those molecules, such as a proton of the face's, so a difference between members may be their packings' doing. A lower path, or another reaction altogether, may exist. Plane-wave PAW DFT on slabs in the DFT code. Learned potentials proposed the structures, r²SCAN+rVV10 converged them, and any other method is a single point on those. Energies have no zero-point terms. The fastest of the searched reactions is taken for each member, by transition-state theory at 250 °C and 10 Pa, so its sort can change along the series. No rate can exceed the gas's collisions with a site. A star marks what is bound to the surface, and an amorphous face is one small patch, whose sites may not be typical. A product can fall back until its by-product leaves, or until a further step uses it up, which is assumed to take a second. An H atom that splits off an arriving molecule on a metal is assumed not to return. This method's transition states missed our check against measurements: r²SCAN+rVV10 put 18 of 19, mostly of small molecules on silicon and metals, lower against the gas than experiments do, and was off by 0.38 eV on average (76% of their mean size, or 3.7 decades in a rate at 250 °C), and rev-vdW-DF2 by 0.30 eV (59%). A second check judged r²SCAN+rVV10's mean errors by pass marks that we fixed beforehand. Its measurements are mostly of small molecules, and its desorptions mostly of weakly bound ones, near 200 K. The 55 free-energy barriers to desorption from metals were 22% off, mostly too high, which passes, but is no better than guessing one value for all (rev-vdW-DF2 was 30% off, mostly too low, and misses). Without Au and Ag r²SCAN+rVV10's error is 32%, which would miss. The 31 on bare oxides and graphite were 18% off, which passes (rev-vdW-DF2 was 29% off, and misses). The 20 prefactors of desorption were 1.5 decades off, mostly too high, which only just passes, but is no better than guessing one value for all. The 16 free-energy barriers to a first reaction on metals were 26% off, mostly too low, which misses (rev-vdW-DF2 was 26% off, mostly too low, and misses). The 14 free-energy barriers to a layer's decomposition on metals were 51% off, mostly too high, which misses, and is no better than guessing one value for all (rev-vdW-DF2 was 50% off, and misses). The worst was four times too high, in a perfect layer that left its fragments no free site, and 3 more layers gave no value. The 10 chances that a precursor reacts at a collision were 4.2 decades off, too high in 8, which misses, and is no better than guessing one value for all (rev-vdW-DF2 was 4.0 decades off, too high in 8, and misses). About half of those references are our estimates from the dose that saturates a face, whereas the calculation is for its best site. The 12 chances that H₂ or CH₄ reacts at a collision with a metal were 1.6 decades off, too high in 12, which passes (rev-vdW-DF2 was 1.0 decades off, too high in 10, and passes). The 43 full layers' densities were 27% off, which misses. On metals the outcome was right for 42 of 43 molecules that react on heating, and 18 of 27 that leave whole, which misses. Another 5 of its slowest cases hadn't ended. No rate was checked for a precursor of Mo, Ru or Hf, on a native oxide, or for any precursor on a layer. These are calculated steps on ideal slabs, and no forecast of whether or where a film grows, even where the methods agree. A rule that we built on such steps called 22 of 50 published cases of selective deposition rightly (44%), where always saying “no selectivity” gets 25."], "members": [{"member": "amorphous Al₂O₃ with 7.2 OH per nm²", "note": "CH₃S* + H₂ → MeSH + H*. In r²SCAN+rVV10 that rate is 10^-11.8 s⁻¹.", "r²SCAN+rVV10": 2.57, "rev-vdW-DF2": 2.56, "optB88-vdW": 2.61, "HSE06-D3(BJ)": 2.58, "ωB97M-V": 2.81}, {"member": "bare Cu(111)", "note": "CH₃S* + H₂ → MeSH + H*. A stretch of its way has no located saddle, and a higher one may lie there. In r²SCAN+rVV10 its products lie 0.21 eV above that top, which can matter more to its rate. In r²SCAN+rVV10 that rate is 10^-6.1 s⁻¹. Its cell is the wider one. ", "r²SCAN+rVV10": 1.99, "rev-vdW-DF2": 2.0, "optB88-vdW": 2.05}, {"member": "bare Mo(110)", "note": "CH₃S* + H₂ → MeSH + H*. In r²SCAN+rVV10 its products lie 0.43 eV above that top, which can matter more to its rate. In r²SCAN+rVV10 that rate is 10^-7.2 s⁻¹. Its cell is the wider one. The layer is crowded, in that its weakest molecule gains 1.2 eV less than a lone one in r²SCAN+rVV10. Any one molecule's loss can relieve that, so a fast loss may only thin the layer.", "r²SCAN+rVV10": 2.1, "rev-vdW-DF2": 2.13, "optB88-vdW": 2.19}, {"member": "bare Ru(0001)", "note": "CH₃S* + H₂ → MeSH + H*. In r²SCAN+rVV10 its products lie 0.79 eV above that top, which can matter more to its rate. In r²SCAN+rVV10 that rate is 10^-6.0 s⁻¹. Its cell is the wider one. The layer is crowded, in that its weakest molecule gains 1.0 eV less than a lone one in r²SCAN+rVV10. Any one molecule's loss can relieve that, so a fast loss may only thin the layer.", "r²SCAN+rVV10": 1.97, "rev-vdW-DF2": 2.04, "optB88-vdW": 2.18}, {"member": "bare TiN(100)", "note": "CH₃S* + H₂ → MeSH + H*. In r²SCAN+rVV10 its products lie 0.67 eV above that top, which can matter more to its rate. In r²SCAN+rVV10 that rate is 10^-7.2 s⁻¹. Its cell is the wider one. The layer is crowded, in that its weakest molecule gains 0.7 eV less than a lone one in r²SCAN+rVV10. Any one molecule's loss can relieve that, so a fast loss may only thin the layer.", "r²SCAN+rVV10": 2.1, "rev-vdW-DF2": 2.12, "optB88-vdW": 2.19}, {"member": "bare W(110)", "note": "CH₃S* + H₂ → MeSH + H*. A stretch of its way has no located saddle, and a higher one may lie there. In r²SCAN+rVV10 that rate is 10^-9.7 s⁻¹. Its cell is the wider one. The layer is crowded, in that its weakest molecule gains 1.6 eV less than a lone one in r²SCAN+rVV10. Any one molecule's loss can relieve that, so a fast loss may only thin the layer.", "r²SCAN+rVV10": 2.36, "rev-vdW-DF2": 2.37, "optB88-vdW": 2.45}], "agreement": {"margin": 0.05, "all methods": {"on_each_member's_sign": {"agree": 6, "disagree": 0}, "on_each_pair's_order": {"agree": 11, "disagree": 0, "too_close_to_tell": 4}}, "rev-vdW-DF2 against r²SCAN+rVV10": {"on_each_member's_sign": {"agree": 6, "disagree": 0}, "on_each_pair's_order": {"agree": 13, "disagree": 0, "too_close_to_tell": 2}, "mean_difference": 0.0217, "mean_absolute_difference_as_percent_of_the_mean_size": 1.1, "mean_absolute_difference_in_changes_between_members_as_percent_of_their_mean_size": 11.4}, "optB88-vdW against r²SCAN+rVV10": {"on_each_member's_sign": {"agree": 6, "disagree": 0}, "on_each_pair's_order": {"agree": 11, "disagree": 0, "too_close_to_tell": 4}, "mean_difference": 0.0967, "mean_absolute_difference_as_percent_of_the_mean_size": 4.4, "mean_absolute_difference_in_changes_between_members_as_percent_of_their_mean_size": 22.9}}}]}